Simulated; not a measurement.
{"formula": "Sn3GeSe4", "space_group": "P2/c", "property": "Bader charges", "method": {"name": "r²SCAN+rVV10, with Bader's analysis of the density", "program": "our DFT code", "known_error": "In our tests on over 100 crystals, our DFT code's and VASP's mean charges of an element differed by 0.01 e in the median, and by about 0.3 e at most, in perchlorates, where our DFT code's match a calculation with all the electrons."}, "notes": ["A Bader charge is not an oxidation state: in a salt it's usually smaller, and in an alloy it also counts how the atoms share the space.", "Our own script averages the atoms' charges, and gives any maximum of the density on a bond between two like atoms of a non-metal or metalloid to those atoms.", "Electrons between the atoms, as in an electride, count as an atom's unless the density has a maximum there.", "The values leave out spin–orbit coupling."], "caution": "The crystal's structure or ground state is in some doubt; see the notes after the results.", "values": {"mean_charges_e": {"Sn": 0.92, "Ge": 0.7, "Se": -0.86}, "mean_basin_volumes_Å3": {"Sn": 23.6, "Ge": 19.8, "Se": 29.6}}, "structure": {"cell": {"a": 7.235, "b": 8.455, "c": 7.254, "beta": 109.52}, "sites": [["Sn", "2e", 0, 0.1268, 0.25], ["Sn", "2e", 0, 0.6426, 0.25], ["Sn", "2f", 0.5, 0.3636, 0.25], ["Ge", "2f", 0.5, 0.8483, 0.25], ["Se", "4g", 0.2521, 0.1301, 0.9918], ["Se", "4g", 0.2641, 0.3582, 0.5134]], "relaxed_in": "r²SCAN+rVV10", "starting_structure": "a calculated one from the Alexandria database"}, "ground_state": {"method": "r²SCAN+rVV10", "program": "our DFT code", "energy_above_hull_meV_per_atom": 59, "magnetic_order": "none"}, "notes_on_the_results": {"notes": ["The remaining notes are on the crystal's structure and ground state.", "Another structure of this formula, one from OQMD in space group Pm, lies 45 meV per atom below the crystal.", "The ground state's bands, in r²SCAN+rVV10, touch or overlap only slightly, and that functional can close a real gap."]}, "run_times": {"this_property": ["Our DFT code, r²SCAN+rVV10 single point with Bader charges (16 atoms, 210 k-points): 33 s on 16 vCPUs (Intel Xeon)."]}}